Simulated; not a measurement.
{"series": "A free film of a compound in the phase monoclinic (P2₁/c) with (001) faces, 4 layers of cations thick, at its crystal's own lattice, with 2 × (H2O taken up) on each face of the cell", "what_changes": "the compound", "about": "These values are gathered from the members' own records, and the series may have further members that aren't given here. A pair of members is compared in the methods that have both. The methods disagree on it if two put it in opposite orders, each by more than any stated margin, and it's otherwise too close to tell if one is within that margin. Signs are counted likewise. A percentage is null where the mean size is within the margin. Agreement between methods doesn't show that they're right.", "quantities": [{"quantity": "the mean surface energy of its two faces, against free H2O at 0 K, in J/m²", "methods_and_checks": ["Single points, in VASP unless another code is named, on r²SCAN+rVV10 structures that the learned potential PET-MAD searched, at 0 K with static nuclei. One-shot HSE06 is HSE06's energy and levels on r²SCAN+rVV10's orbitals, without self-consistency. r²SCAN+rVV10's adsorption energies of water, with no vibrations, against 10 heats measured on oxides' powders: 39% off on average (our mark is 25%), and 10 are too large in size; the changes between them are 59% off (mark 50%), and 26 of 33 go the right way. This missed our marks. r²SCAN+rVV10's adsorption energies of water and ammonia, with no vibrations, against 6 from thermal desorption off single faces of TiO2 and MgO: 24% off on average (our mark is 25%), and 5 are too large in size; the changes between them are 40% off (mark 50%), and 6 of 6 go the right way. This met our marks. r²SCAN+rVV10's surface energies with water, against 7 measured on powders: 62% off on average (our mark is 25%), and 0 are too large in size; the changes between them are 92% off (mark 50%), and 13 of 17 go the right way. This missed our marks. A search with twice the effort, from another seed, found a lower form, by over 0.02 J/m², in 3 of 34 films with an ending or moved ions that keep their phase. The largest gain was 0.09 J/m², or 8% of their mean surface energy. The records give the forms so found, but a film with no such start may have missed as much."], "members": [{"member": "HfO2", "r²SCAN+rVV10": -0.037, "r²SCAN": -0.083, "PBEsol": -0.141, "LDA": -0.404, "one-shot HSE06": 0.038, "HSE06": 0.032}, {"member": "ZrO2", "r²SCAN+rVV10": -0.054, "r²SCAN": -0.094, "PBEsol": -0.134, "LDA": -0.381, "one-shot HSE06": 0.026, "HSE06": 0.021}, {"member": "Hf0.5Zr0.5O2", "r²SCAN+rVV10": -0.048, "r²SCAN": -0.091, "PBEsol": -0.139, "LDA": -0.395, "one-shot HSE06": 0.03, "HSE06": 0.024}], "agreement": {"margin": 0.02, "all methods": {"on_each_member's_sign": {"agree": 0, "disagree": 3}, "on_each_pair's_order": {"agree": 0, "disagree": 0, "too_close_to_tell": 3}}, "r²SCAN against r²SCAN+rVV10": {"on_each_member's_sign": {"agree": 3, "disagree": 0}, "on_each_pair's_order": {"agree": 0, "disagree": 0, "too_close_to_tell": 3}, "mean_difference": -0.043, "mean_absolute_difference_as_percent_of_the_mean_size": 92.8, "mean_absolute_difference_in_changes_between_members_as_percent_of_their_mean_size": null}, "PBEsol against r²SCAN+rVV10": {"on_each_member's_sign": {"agree": 3, "disagree": 0}, "on_each_pair's_order": {"agree": 0, "disagree": 0, "too_close_to_tell": 3}, "mean_difference": -0.0917, "mean_absolute_difference_as_percent_of_the_mean_size": 197.8, "mean_absolute_difference_in_changes_between_members_as_percent_of_their_mean_size": null}, "LDA against r²SCAN+rVV10": {"on_each_member's_sign": {"agree": 3, "disagree": 0}, "on_each_pair's_order": {"agree": 0, "disagree": 0, "too_close_to_tell": 3}, "mean_difference": -0.347, "mean_absolute_difference_as_percent_of_the_mean_size": 748.9, "mean_absolute_difference_in_changes_between_members_as_percent_of_their_mean_size": null}, "one-shot HSE06 against r²SCAN+rVV10": {"on_each_member's_sign": {"agree": 0, "disagree": 3}, "on_each_pair's_order": {"agree": 0, "disagree": 0, "too_close_to_tell": 3}, "mean_difference": 0.0777, "mean_absolute_difference_as_percent_of_the_mean_size": 167.6, "mean_absolute_difference_in_changes_between_members_as_percent_of_their_mean_size": null}, "HSE06 against r²SCAN+rVV10": {"on_each_member's_sign": {"agree": 0, "disagree": 3}, "on_each_pair's_order": {"agree": 0, "disagree": 0, "too_close_to_tell": 3}, "mean_difference": 0.072, "mean_absolute_difference_as_percent_of_the_mean_size": 155.4, "mean_absolute_difference_in_changes_between_members_as_percent_of_their_mean_size": null}}}, {"quantity": "the film's energy over the compound's usual crystal, against free H2O at 0 K, in meV per cation", "methods_and_checks": ["Single points, in VASP unless another code is named, on r²SCAN+rVV10 structures that the learned potential PET-MAD searched, at 0 K with static nuclei. One-shot HSE06 is HSE06's energy and levels on r²SCAN+rVV10's orbitals, without self-consistency. r²SCAN+rVV10's adsorption energies of water, with no vibrations, against 10 heats measured on oxides' powders: 39% off on average (our mark is 25%), and 10 are too large in size; the changes between them are 59% off (mark 50%), and 26 of 33 go the right way. This missed our marks. r²SCAN+rVV10's adsorption energies of water and ammonia, with no vibrations, against 6 from thermal desorption off single faces of TiO2 and MgO: 24% off on average (our mark is 25%), and 5 are too large in size; the changes between them are 40% off (mark 50%), and 6 of 6 go the right way. This met our marks. r²SCAN+rVV10's surface energies with water, against 7 measured on powders: 62% off on average (our mark is 25%), and 0 are too large in size; the changes between them are 92% off (mark 50%), and 13 of 17 go the right way. This missed our marks. A search with twice the effort, from another seed, found a lower form, by over 0.02 J/m², in 3 of 34 films with an ending or moved ions that keep their phase. The largest gain was 0.09 J/m², or 8% of their mean surface energy. The records give the forms so found, but a film with no such start may have missed as much."], "members": [{"member": "HfO2", "r²SCAN+rVV10": -15.2, "r²SCAN": -34.3, "PBEsol": -58.0, "LDA": -166.2, "one-shot HSE06": 15.5, "HSE06": 13.2}, {"member": "ZrO2", "r²SCAN+rVV10": -22.7, "r²SCAN": -39.6, "PBEsol": -56.3, "LDA": -159.4, "one-shot HSE06": 10.8, "HSE06": 8.6}, {"member": "Hf0.5Zr0.5O2", "r²SCAN+rVV10": -19.3, "r²SCAN": -37.3, "PBEsol": -57.7, "LDA": -163.7, "one-shot HSE06": 12.5, "HSE06": 10.2}], "agreement": {"margin": 3.0, "all methods": {"on_each_member's_sign": {"agree": 0, "disagree": 3}, "on_each_pair's_order": {"agree": 0, "disagree": 2, "too_close_to_tell": 1}}, "r²SCAN against r²SCAN+rVV10": {"on_each_member's_sign": {"agree": 3, "disagree": 0}, "on_each_pair's_order": {"agree": 1, "disagree": 0, "too_close_to_tell": 2}, "mean_difference": -18.0, "mean_absolute_difference_as_percent_of_the_mean_size": 94.4, "mean_absolute_difference_in_changes_between_members_as_percent_of_their_mean_size": 29.3}, "PBEsol against r²SCAN+rVV10": {"on_each_member's_sign": {"agree": 3, "disagree": 0}, "on_each_pair's_order": {"agree": 0, "disagree": 0, "too_close_to_tell": 3}, "mean_difference": -38.3, "mean_absolute_difference_as_percent_of_the_mean_size": 200.7, "mean_absolute_difference_in_changes_between_members_as_percent_of_their_mean_size": 122.7}, "LDA against r²SCAN+rVV10": {"on_each_member's_sign": {"agree": 3, "disagree": 0}, "on_each_pair's_order": {"agree": 0, "disagree": 2, "too_close_to_tell": 1}, "mean_difference": -144.0, "mean_absolute_difference_as_percent_of_the_mean_size": 755.4, "mean_absolute_difference_in_changes_between_members_as_percent_of_their_mean_size": 190.7}, "one-shot HSE06 against r²SCAN+rVV10": {"on_each_member's_sign": {"agree": 0, "disagree": 3}, "on_each_pair's_order": {"agree": 1, "disagree": 0, "too_close_to_tell": 2}, "mean_difference": 32.0, "mean_absolute_difference_as_percent_of_the_mean_size": 167.8, "mean_absolute_difference_in_changes_between_members_as_percent_of_their_mean_size": 37.3}, "HSE06 against r²SCAN+rVV10": {"on_each_member's_sign": {"agree": 0, "disagree": 3}, "on_each_pair's_order": {"agree": 1, "disagree": 0, "too_close_to_tell": 2}, "mean_difference": 29.7, "mean_absolute_difference_as_percent_of_the_mean_size": 155.9, "mean_absolute_difference_in_changes_between_members_as_percent_of_their_mean_size": 38.7}}}, {"quantity": "the film's gap, in eV", "methods_and_checks": ["Single points, in VASP unless another code is named, on r²SCAN+rVV10 structures that the learned potential PET-MAD searched, at 0 K with static nuclei. One-shot HSE06 is HSE06's energy and levels on r²SCAN+rVV10's orbitals, without self-consistency. The crystals' ionisation energies in HSE06, one-shot or self-consistent, against 9 from photoemission on oxides and GaN: 7% off on average (our mark is 10%), and 3 are too large in size; the changes between them are 71% off (mark 50%), and 24 of 27 go the right way. This missed our marks. A search with twice the effort, from another seed, found a lower form, by over 0.02 J/m², in 3 of 34 films with an ending or moved ions that keep their phase. The largest gain was 0.09 J/m², or 8% of their mean surface energy. The records give the forms so found, but a film with no such start may have missed as much. With hydrogen on the faces, the levels depend on which of several nearly tied arrangements is lowest. In 33 of our first 94 watered films with several forms, those within 0.1 eV of each other differed by over 0.5 eV in the vacuum's step, and by up to 1.9 eV, or 30% of an ionisation energy. One-shot gaps are wider than self-consistent ones by 10% in TiO2, 32% in CeO2, and within 5% of them in our other compounds that had both."], "members": [{"member": "HfO2", "r²SCAN+rVV10": 4.74, "one-shot HSE06": 5.97, "HSE06": 5.87}, {"member": "ZrO2", "r²SCAN+rVV10": 4.28, "one-shot HSE06": 5.48, "HSE06": 5.39}, {"member": "Hf0.5Zr0.5O2", "r²SCAN+rVV10": 4.46, "one-shot HSE06": 5.67, "HSE06": 5.58}], "agreement": {"margin": 0.05, "all methods": {"on_each_member's_sign": {"agree": 3, "disagree": 0}, "on_each_pair's_order": {"agree": 3, "disagree": 0}}, "one-shot HSE06 against r²SCAN+rVV10": {"on_each_member's_sign": {"agree": 3, "disagree": 0}, "on_each_pair's_order": {"agree": 3, "disagree": 0}, "mean_difference": 1.21, "mean_absolute_difference_as_percent_of_the_mean_size": 27.0, "mean_absolute_difference_in_changes_between_members_as_percent_of_their_mean_size": 6.5}, "HSE06 against r²SCAN+rVV10": {"on_each_member's_sign": {"agree": 3, "disagree": 0}, "on_each_pair's_order": {"agree": 3, "disagree": 0}, "mean_difference": 1.12, "mean_absolute_difference_as_percent_of_the_mean_size": 24.9, "mean_absolute_difference_in_changes_between_members_as_percent_of_their_mean_size": 4.3}}}, {"quantity": "the crystal's ionisation energy through the film's faces, as their mean, in eV", "methods_and_checks": ["Single points, in VASP unless another code is named, on r²SCAN+rVV10 structures that the learned potential PET-MAD searched, at 0 K with static nuclei. One-shot HSE06 is HSE06's energy and levels on r²SCAN+rVV10's orbitals, without self-consistency. The crystals' ionisation energies in HSE06, one-shot or self-consistent, against 9 from photoemission on oxides and GaN: 7% off on average (our mark is 10%), and 3 are too large in size; the changes between them are 71% off (mark 50%), and 24 of 27 go the right way. This missed our marks. A search with twice the effort, from another seed, found a lower form, by over 0.02 J/m², in 3 of 34 films with an ending or moved ions that keep their phase. The largest gain was 0.09 J/m², or 8% of their mean surface energy. The records give the forms so found, but a film with no such start may have missed as much. With hydrogen on the faces, the levels depend on which of several nearly tied arrangements is lowest. In 33 of our first 94 watered films with several forms, those within 0.1 eV of each other differed by over 0.5 eV in the vacuum's step, and by up to 1.9 eV, or 30% of an ionisation energy. One-shot gaps are wider than self-consistent ones by 10% in TiO2, 32% in CeO2, and within 5% of them in our other compounds that had both."], "members": [{"member": "HfO2", "r²SCAN+rVV10": 6.28, "one-shot HSE06": 7.02, "HSE06": 6.99}, {"member": "ZrO2", "r²SCAN+rVV10": 6.39, "one-shot HSE06": 7.12, "HSE06": 7.1}, {"member": "Hf0.5Zr0.5O2", "r²SCAN+rVV10": 6.33, "one-shot HSE06": 7.07, "HSE06": 7.04}], "agreement": {"margin": 0.05, "all methods": {"on_each_member's_sign": {"agree": 3, "disagree": 0}, "on_each_pair's_order": {"agree": 1, "disagree": 0, "too_close_to_tell": 2}}, "one-shot HSE06 against r²SCAN+rVV10": {"on_each_member's_sign": {"agree": 3, "disagree": 0}, "on_each_pair's_order": {"agree": 1, "disagree": 0, "too_close_to_tell": 2}, "mean_difference": 0.737, "mean_absolute_difference_as_percent_of_the_mean_size": 11.6, "mean_absolute_difference_in_changes_between_members_as_percent_of_their_mean_size": 9.1}, "HSE06 against r²SCAN+rVV10": {"on_each_member's_sign": {"agree": 3, "disagree": 0}, "on_each_pair's_order": {"agree": 2, "disagree": 0, "too_close_to_tell": 1}, "mean_difference": 0.71, "mean_absolute_difference_as_percent_of_the_mean_size": 11.2, "mean_absolute_difference_in_changes_between_members_as_percent_of_their_mean_size": 0.0}}}, {"quantity": "the energy of the change from the bare film, against free H2O at 0 K, in eV for each (H2O taken up)", "methods_and_checks": ["Single points, in VASP unless another code is named, on r²SCAN+rVV10 structures that the learned potential PET-MAD searched, at 0 K with static nuclei. One-shot HSE06 is HSE06's energy and levels on r²SCAN+rVV10's orbitals, without self-consistency. r²SCAN+rVV10's adsorption energies of water, with no vibrations, against 10 heats measured on oxides' powders: 39% off on average (our mark is 25%), and 10 are too large in size; the changes between them are 59% off (mark 50%), and 26 of 33 go the right way. This missed our marks. r²SCAN+rVV10's adsorption energies of water and ammonia, with no vibrations, against 6 from thermal desorption off single faces of TiO2 and MgO: 24% off on average (our mark is 25%), and 5 are too large in size; the changes between them are 40% off (mark 50%), and 6 of 6 go the right way. This met our marks. r²SCAN+rVV10's surface energies with water, against 7 measured on powders: 62% off on average (our mark is 25%), and 0 are too large in size; the changes between them are 92% off (mark 50%), and 13 of 17 go the right way. This missed our marks. A search with twice the effort, from another seed, found a lower form, by over 0.02 J/m², in 3 of 34 films with an ending or moved ions that keep their phase. The largest gain was 0.09 J/m², or 8% of their mean surface energy. The records give the forms so found, but a film with no such start may have missed as much."], "members": [{"member": "HfO2", "r²SCAN+rVV10": -1.677, "r²SCAN": -1.501, "PBEsol": -1.495, "LDA": -1.949, "one-shot HSE06": -1.278, "HSE06": -1.279}, {"member": "ZrO2", "r²SCAN+rVV10": -1.547, "r²SCAN": -1.38, "PBEsol": -1.388, "LDA": -1.838, "one-shot HSE06": -1.193, "HSE06": -1.198}, {"member": "Hf0.5Zr0.5O2", "r²SCAN+rVV10": -1.61, "r²SCAN": -1.439, "PBEsol": -1.441, "LDA": -1.894, "one-shot HSE06": -1.235, "HSE06": -1.238}], "agreement": {"margin": 0.03, "all methods": {"on_each_member's_sign": {"agree": 3, "disagree": 0}, "on_each_pair's_order": {"agree": 3, "disagree": 0}}, "r²SCAN against r²SCAN+rVV10": {"on_each_member's_sign": {"agree": 3, "disagree": 0}, "on_each_pair's_order": {"agree": 3, "disagree": 0}, "mean_difference": 0.171, "mean_absolute_difference_as_percent_of_the_mean_size": 10.6, "mean_absolute_difference_in_changes_between_members_as_percent_of_their_mean_size": 6.9}, "PBEsol against r²SCAN+rVV10": {"on_each_member's_sign": {"agree": 3, "disagree": 0}, "on_each_pair's_order": {"agree": 3, "disagree": 0}, "mean_difference": 0.17, "mean_absolute_difference_as_percent_of_the_mean_size": 10.6, "mean_absolute_difference_in_changes_between_members_as_percent_of_their_mean_size": 17.7}, "LDA against r²SCAN+rVV10": {"on_each_member's_sign": {"agree": 3, "disagree": 0}, "on_each_pair's_order": {"agree": 3, "disagree": 0}, "mean_difference": -0.282, "mean_absolute_difference_as_percent_of_the_mean_size": 17.5, "mean_absolute_difference_in_changes_between_members_as_percent_of_their_mean_size": 14.6}, "one-shot HSE06 against r²SCAN+rVV10": {"on_each_member's_sign": {"agree": 3, "disagree": 0}, "on_each_pair's_order": {"agree": 3, "disagree": 0}, "mean_difference": 0.376, "mean_absolute_difference_as_percent_of_the_mean_size": 23.3, "mean_absolute_difference_in_changes_between_members_as_percent_of_their_mean_size": 34.6}, "HSE06 against r²SCAN+rVV10": {"on_each_member's_sign": {"agree": 3, "disagree": 0}, "on_each_pair's_order": {"agree": 3, "disagree": 0}, "mean_difference": 0.373, "mean_absolute_difference_as_percent_of_the_mean_size": 23.1, "mean_absolute_difference_in_changes_between_members_as_percent_of_their_mean_size": 37.7}}}, {"quantity": "the mean surface stress, in N/m", "methods_and_checks": ["Single points, in VASP unless another code is named, on r²SCAN+rVV10 structures that the learned potential PET-MAD searched, at 0 K with static nuclei. One-shot HSE06 is HSE06's energy and levels on r²SCAN+rVV10's orbitals, without self-consistency. It hasn't been checked against measurements. A search with twice the effort, from another seed, found a lower form, by over 0.02 J/m², in 3 of 34 films with an ending or moved ions that keep their phase. The largest gain was 0.09 J/m², or 8% of their mean surface energy. The records give the forms so found, but a film with no such start may have missed as much."], "members": [{"member": "HfO2", "r²SCAN+rVV10": 0.8}, {"member": "ZrO2", "r²SCAN+rVV10": 0.76}, {"member": "Hf0.5Zr0.5O2", "r²SCAN+rVV10": 0.74}]}]}